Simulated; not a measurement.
{"step": "Mo((CH3)3CNH)(NH)* → Mo((CH3)3CNH)N* + H*", "face": "β-Mo₂N(001)", "about": "Part of a network of reactions for the thermal atomic layer deposition of Mo2N on itself. The slab was cut from the crystal at rev-vdW-DF2's lattice (a = 4.244, c = 7.987 Å), and is 10.3 Å thick, with its lowest 67% of atoms held and Mo and N outermost. In rev-vdW-DF2 it had the lowest surface energy of 12 endings with the film's own formula, of 8 low-index faces that aren't polar, each in its smallest cell. In rev-vdW-DF2's tests of this slab with Cl, CO and an adatom, a finer k-mesh than the energies' moved an energy of adsorption by up to 0.03 eV (1.3%), a wider cell (where the site was the same) by 0.01 eV (0.4%), and more held layers by 0.01 eV (0.6%), where the percentages are of those energies' mean size. In rev-vdW-DF2 3.5% of the bulk crystal's phonon modes are imaginary, down to 125i cm⁻¹, so it may distort, though this slab didn't. By that functional's static energies this ending would take up more N wherever the film is stable, so a lone fragment here binds to a face that would probably be partly covered. Vibrations are taken on a rigid slab, so by the reduced mass the stretch of a bond to one of its N, other than H's, can be a quarter or more too low. The film is taken to be this form of the crystal, though it may grow in another, or be amorphous.", "method": "Plane-wave PAW DFT in our DFT code. rev-vdW-DF2 made the structures and vibrations, from starts that learned potentials proposed, and r²SCAN+rVV10, optB88-vdW and RPBE are single points on those structures. optB88-vdW is close kin to rev-vdW-DF2, so their agreement shows little, and RPBE has no dispersion, so it binds large fragments too weakly. A star marks what is adsorbed. Each fragment is alone in its cell on a clean face, where a film that grows is crowded and rough. Energies are electronic, with no zero-point energy unless they say so. The slab is Mo72N36, with its lowest 72 atoms held, in a cell of 1.08 nm² by 30 Å, with a dipole correction. Its k-mesh is 2×2 shifted for structures and 3×3 shifted for energies, which are extrapolated from a Gaussian smearing of 0.2 eV. Each energy had a search for lower electronic states. rev-vdW-DF2's also tested for a magnet, and the other methods have spin only where it found one. Wavenumbers are with the slab held still, so by the reduced mass the stretch of a bond to one of its atoms is too low, by up to about half where that atom is much the lighter. Reactants and products are each at their lowest found, and apart, from runs that aren't among those timed here. Atoms count as bonded within 1.22 times the sum of their covalent radii plus 0.1 Å, and hollows of different stacking aren't told apart.", "search": "The learned potential PET-MAD began 18 scans and 40 guesses with the bonds half made, and refined the lowest, which it also tried at 24 other places. Another learned potential climbed from 32 copies of the lowest tops. DFT tried 4 of the lowest paths, and a lower one may exist. Moves between sites and conformers are taken to be faster than the step. One calculator jumped between all these structures, which is the likely cause of any warning on its trajectory's energy.", "known_errors": ["Against 15 barriers of small molecules on Ru, Rh, Ir and NiAl, derived from measurements (three are those of functionals that match molecular beams, one of them RPBE), the mean absolute error was 0.41 eV (46% of the mean size) in rev-vdW-DF2, 0.50 (55%) in r²SCAN+rVV10, 0.35 (39%) in optB88-vdW and 0.16 (18%) in RPBE. On average rev-vdW-DF2 put the 7 from the gas 0.56 eV (77%) too low, the 5 splittings on the surface 0.29 eV (31%) too low and the 3 recombinations 0.28 eV (22%) too high. In rev-vdW-DF2, 29 differences between them of over 0.2 eV (0.87 on average) were 58% off, and 86% had the right sign. So rev-vdW-DF2 missed our pass mark (0.2 eV and 25%, with differences under 50% off and 85% right in sign). RPBE met it. Trends between faces are barely tested. No measured case had a halogen, a precursor or a large ligand, or was on Mo or a silicide.", "In all 26 whole reactions that were checked against tabulated enthalpies (of metal halides, carbonyls and RuO₄), all four methods put the way from the gaseous precursor to the film too far uphill, by a mean 1.6 to 1.9 eV a molecule (47% to 57% of the mean size). Their spread doesn't show this error, and how it's shared among the steps is unknown.", "A random 162 steps were searched again on PET-MAD alone, about three times as hard and from another seed. In rev-vdW-DF2 its top was over 0.1 eV lower (about 14% of a typical barrier) in 24, and that much higher in 11. Only 10 of the lower ones were converged saddles that lead to the products, and those were at most 0.5 eV lower.", "As a test of the program alone, VASP made r²SCAN+rVV10 single points on the same structures for 1099 steps of smaller fragments without spin. Its barriers differed from our DFT code's by a mean 0.004 eV (0.6% of their mean size), and by at most 0.03."], "outcome": "The top is a saddle that was converged on DFT's forces, with a negative curvature along its mode. DFT relaxations from its two sides gave the structures before and after it. Those could stop at 0.05 eV/Å, so either may be a shelf and no true minimum.", "top_above_the_reactants_eV": {"rev-vdW-DF2": 1.22, "r²SCAN+rVV10": 1.27, "optB88-vdW": 1.25, "RPBE": 1.17, "range": "0.10 eV, 8% of their mean size (0.05 eV without RPBE)"}, "reaction_energy_eV": {"rev-vdW-DF2": 0.2, "r²SCAN+rVV10": 0.21, "optB88-vdW": 0.23, "RPBE": 0.17, "range": "0.06 eV, 30% of their mean size (0.03 eV without RPBE)", "signs": "agree"}, "rates": {"about": "By transition-state theory, at kT/h over the highest in free energy of the top and the two sides, with no tunnelling, diffusion or count of equivalent paths. Where two fragments meet, a constant is per site, and is to be multiplied by both coverages. The adsorbate's atoms vibrate harmonically on a rigid slab, with imaginary modes and those under 50 cm⁻¹ raised to that, which understates the entropy of what is loosely bound.", "°C": [200, 300, 400], "forward": {"rev-vdW-DF2_zero_point_change_to_the_top_eV": -0.15, "rev-vdW-DF2_prefactor_over_the_top_at_300_°C_per_s": "8.5e+12", "log10_rate_constant_per_s": {"rev-vdW-DF2": [1.5, 3.6, 5.0], "r²SCAN+rVV10": [1.0, 3.1, 4.6], "optB88-vdW": [1.2, 3.3, 4.8], "RPBE": [2.1, 4.0, 5.4], "range": [1.1, 0.9, 0.8], "range_without_RPBE": [0.5, 0.5, 0.4]}}, "backward": {"rev-vdW-DF2_zero_point_change_to_the_top_eV": 0.0, "rev-vdW-DF2_prefactor_over_the_top_at_300_°C_per_s": "7.9e+12", "log10_rate_constant_per_s": {"rev-vdW-DF2": [2.0, 3.9, 5.3], "r²SCAN+rVV10": [1.6, 3.6, 5.0], "optB88-vdW": [2.1, 4.0, 5.3], "RPBE": [2.3, 4.2, 5.5], "range": [0.7, 0.6, 0.5], "range_without_RPBE": [0.5, 0.4, 0.3]}}}, "in_rev-vdW-DF2": {"apart": {"Mo((CH3)3CNH)(NH)*": "Mo to 4 Mo; N to 1 Mo (×2)", "Mo((CH3)3CNH)N*": "Mo to 4 Mo; N to 1 Mo (×2)", "H*": "H to 4 Mo"}, "along_the_path": {"before": {"eV_against_the_top_on_the_structures_mesh": -1.21, "parting_N17–H18_Å": 1.02, "bonded": "Mo to 4 Mo; N to 1 Mo (×2)"}, "top": {"eV_against_the_top_on_the_structures_mesh": 0.0, "parting_N17–H18_Å": 1.5, "bonded": "Mo to 4 Mo; N to 1 Mo (×2); H to 1 Mo"}, "after": {"eV_against_the_top_on_the_structures_mesh": -1.0, "parting_N17–H18_Å": 3.02, "bonded": "Mo to 4 Mo; N to 1 Mo (×2); H to 5 Mo"}}, "at_the_top": {"bonds_to_the_slab_Å": {"Mo1–Mo(s)": [2.63, 2.65, 2.72, 2.83], "N15–Mo(s)": [2.23], "N17–Mo(s)": [2.06], "H18–Mo(s)": [1.85]}, "own_bonds_Å": {"C2–C6": 1.53, "C6–C7": 1.54, "C6–C11": 1.53, "Mo1–N15": 2.15, "C6–N15": 1.5, "Mo1–N17": 1.81}, "bader_charge_e": -0.76, "bader_charges_e": {"Mo1": 0.8, "C2": 0.02, "C6": 0.35, "C7": 0.02, "C11": 0.01, "N15": -1.15, "N17": -1.02}, "work_function_eV": {"clean": 4.15, "with_it": 3.71}, "d_band_centre_of_the_bonded_atoms_when_clean_eV": -0.3, "largest_move_of_a_slab_atom_Å": 0.17, "wavenumbers_cm-1": "1326i 46 61 76 113 134 164 192 212 250 256 268 295 342 355 396 422 455 499 527 588 688 741 762 877 901 918 933 988 1017 1143 1162 1202 1293 1326 1340 1363 1390 1407 1424 1426 1438 1449 1452 2767 2901 2924 2971 2979 2992 3000 3006 3034 3238", "structure_Å": "Mo1 0.00 0.00 1.50; C2 1.28 3.74 2.72; H3 0.24 3.71 2.38; H4 1.94 4.19 1.94; H5 1.35 4.42 3.59; C6 1.81 2.35 3.08; C7 1.05 1.84 4.32; H8 1.21 2.50 5.19; H9 -0.03 1.79 4.11; H10 1.40 0.83 4.59; C11 3.31 2.44 3.38; H12 3.52 3.16 4.19; H13 3.71 1.46 3.69; H14 3.86 2.77 2.48; N15 1.59 1.37 1.97; H16 2.36 0.68 2.06; N17 -1.32 -1.21 1.81; H18 -2.55 -1.84 1.25; Mo(s) -1.48 -1.48 -0.22; Mo(s) 1.59 1.56 -0.25; Mo(s) -1.34 1.47 -0.23; Mo(s) 1.45 -1.40 -0.22"}}, "run_times": ["a search for a fragment's poses with the learned potential PET-MAD (126 atoms): 1,979 s on 16 vCPUs (Intel Xeon).", "a search for a step's saddles with the learned potential PET-MAD (126 atoms): 819 s on 16 vCPUs (AMD EPYC).", "rev-vdW-DF2 search for a saddle and its ends in our DFT code, with the learned potential PET-MAD choosing the steps, 2 runs (126 atoms): 1,370 to 2,201 s each on 16 vCPUs (AMD EPYC, Intel Xeon).", "rev-vdW-DF2 relaxation of a slab in our DFT code (108 atoms): 56 s on 16 vCPUs (AMD EPYC).", "rev-vdW-DF2 single point on a slab in our DFT code, with a search for lower electronic states, 3 runs (108 to 126 atoms): 44 to 909 s each on 16 vCPUs (AMD EPYC, Intel Xeon).", "r²SCAN+rVV10 single point on a slab in our DFT code, with a search for lower electronic states, 2 runs (108 to 126 atoms): 206 to 262 s each on 16 vCPUs (AMD EPYC).", "optB88-vdW single point on a slab in our DFT code, with a search for lower electronic states, 2 runs (108 to 126 atoms): 94 to 107 s each on 16 vCPUs (AMD EPYC, Intel Xeon).", "RPBE single point on a slab in our DFT code, with a search for lower electronic states, 2 runs (108 to 126 atoms): 61 to 138 s each on 16 vCPUs (AMD EPYC, Intel Xeon).", "searches for saddles and their ends with a learned potential, and not DFT (126 atoms): 24 s on one shared H100.", "rev-vdW-DF2 force constants of an adsorbate by finite differences in our DFT code, 3 runs (126 atoms): 775 to 1,655 s each on 16 vCPUs (AMD EPYC, Intel Xeon)."]}